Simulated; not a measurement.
{"formula": "NbVNiIr", "space_group": "Pmmm", "property": "magnetic ground state among collinear orders", "method": {"name": "r²SCAN", "program": "dft", "known_error": "On metals of V to Ni other than oxides and halides in our tests, it told rightly whether a magnet has a net moment or is an antiferromagnet in 82 of 96, made strong magnets' net moments 14% too large on average, and gave moments to 13 of 22 that have no magnetic order. Its competing phases and elements may have used any of our builds. Put on one zero, their energies agreed within 0.13 meV per atom in nine of ten, but about one magnetic run in fifty ended in another state."}, "notes": ["The moments are spins alone, and a site's is that within a sphere whose radius is about 0.4 of its atom's shortest bond.", "The values with spin–orbit coupling rest on a further run, with no atom moved and the spins started along c. All the others leave it out.", "Plain r²SCAN's moments in the antiferromagnetic metals that we tested were about right where the measured ones are large, but 1 to 2 μB too high where those are about 2 μB or less. Plain r²SCAN also gives moments, small or large, to many metals that have no magnetic order."], "caution": "Some of these results are doubtful; see the notes after them.", "structure": {"cell": {"a": 3.782, "b": 3.811, "c": 3.853}, "sites": [["Nb", "1a", 0, 0, 0], ["V", "1d", 0.5, 0, 0.5], ["Ni", "1f", 0.5, 0.5, 0], ["Ir", "1g", 0, 0.5, 0.5]], "relaxed_in": "r²SCAN", "starting_structure": "a calculated one from the Alexandria database"}, "values": {"magnetic_order": "antiferromagnetic", "kind_of_order_is_decided_in_this_method": true, "net_moment_μB_per_formula_unit": 0.0, "site_moments_μB": {"V": [0.85, -0.85], "Ni": [0.1, -0.1]}, "with_spin_orbit": {"sizes_of_spin_moments_μB": {"V": 0.89}}, "without_it_on_the_same_k_points": {"sizes_of_spin_moments_μB": {"V": 0.88}}, "list_of_orders": [{"order": "spins opposed in all of the V–V pairs at 3.75 Å, half at 3.82 Å and none at 3.85 Å", "energy_meV_per_magnetic_atom": -14.2}, {"order": "the ground state's order (spins opposed in all of the V–V pairs at 3.75 Å, none at 3.82 Å and none at 3.85 Å)", "energy_meV_per_magnetic_atom": -14.1}, {"order": "spins opposed in none of the V–V pairs at 3.75 Å, all at 3.82 Å and all at 3.85 Å", "energy_meV_per_magnetic_atom": -13.4}, {"order": "spins opposed in all of the V–V pairs at 3.75 Å, all at 3.82 Å and none at 3.85 Å", "energy_meV_per_magnetic_atom": -7.3}, {"order": "parallel spins (0.3 μB on V)", "energy_meV_per_magnetic_atom": 0}]}, "ground_state": {"method": "r²SCAN", "program": "dft", "energy_above_hull_meV_per_atom": 98}, "notes_on_the_results": {"notes": ["By their coarse meshes of k-points, the list's energies can be several meV off.", "Spins are opposed in all of the V–V pairs at 3.78 Å and in none at 3.81 Å. The spins form alternating (100) layers, 3.8 Å apart.", "This is the lowest state found from 12 collinear starts. The list's distances and energies, per V, are from rougher runs with fewer k-points, on the structure relaxed from parallel spins. With the two compared states relaxed and with the full k-points, this state lies 18.3 meV per V below the state without moments. The order that is lowest in the list ends 2.1 meV per V above this one. The list leaves out further states, from −6.8 up."]}}